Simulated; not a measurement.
{"formula": "MgInGa2", "space_group": "P4/mmm", "property": "plasma frequency and Fermi velocity", "method": {"name": "r²SCAN", "program": "The DFT code and BoltzTraP2 26.3.1", "known_error": "In our tests on 28 metals, its plasma frequencies missed the measured ones by 13% in the median and were mostly too high, most of all in the magnets Fe and FeSn, at 1.7 and 2.6 times the measured."}, "notes": ["BoltzTraP2 interpolated the bands from 576 irreducible k-points. The sums over the Fermi surface are at 300 K, without spin–orbit coupling. The plasma frequency is Drude's, unscreened. All electrons are taken to have one mean free path λ, which isn't calculated. Correlations that make electrons heavier are left out."], "values": {"plasma_frequency_eV": 9.5, "rms_fermi_velocity_1e5_m_per_s": 14.4, "resistivity_times_mean_free_path_1e-16_ohm_m2": 8.11, "lowest_plasma_frequency_eV": 9.36, "highest_plasma_frequency_eV": 9.57, "resistivity_times_mean_free_path_along_best_axis_1e-16_ohm_m2": 7.99, "resistivity_times_mean_free_path_along_worst_axis_1e-16_ohm_m2": 8.36}, "structure": {"cell": {"a": 4.38, "c": 4.181}, "sites": [["Mg", "1a", 0, 0, 0], ["In", "1c", 0.5, 0.5, 0], ["Ga", "2e", 0, 0.5, 0.5]], "relaxed_in": "r²SCAN", "starting_structure": "a calculated one from the Alexandria database"}, "ground_state": {"method": "r²SCAN", "program": "dft", "energy_above_hull_meV_per_atom": 92, "magnetic_order": "none"}, "notes_on_the_results": {"notes": ["The plasma frequency is 9.57 eV in the ab plane and 9.36 along c, with a root mean square of 9.50. On their own k-mesh, these sums have 0.34 states per eV and atom at the Fermi level.", "The resistivity times λ is 7.99 × 10⁻¹⁶ Ω m² in the ab plane and 8.36 along c, with a harmonic mean of 8.11."]}, "run_times": {"this_property": ["r²SCAN single point with band energies, 5 runs (4 atoms, 588 k-points): from 7 s (bands at 100 k-points) to 16 s (bands at 576 k-points) on 4 vCPUs (AMD EPYC), summing to 57 s.", "BoltzTraP2, band interpolation and Boltzmann transport, 3 runs (4 atoms): from 8 s (4 bands, 100 irreducible k-points) to 12 s (4 bands, 576 irreducible k-points) on 4 vCPUs (AMD EPYC), summing to 30 s.", "Together these used 5.8 vCPU-minutes."]}}